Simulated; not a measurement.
{"formula": "In2(HPO3)3", "space_group": "P6_3/m", "property": "relaxed structure and formation energy", "method": {"name": "r²SCAN", "program": "dft", "known_error": "On oxides and halides in our tests, it missed measured formation enthalpies by 0.07 eV per atom and volumes by 1% on average. Its competing phases and elements may have used one too. Put on one zero, their energies agreed within 0.13 meV per atom in nine of ten, but about one magnetic run in fifty ended in another state."}, "notes": ["A learned potential took the relaxation's first steps, and DFT finished it. No distortion of lower symmetry was looked for, except any that an order of spins or orbitals brings, so the crystal may be unstable against one.", "The hull is built from a list of measured and predicted phases of these elements, in the same method. Most of those were relaxed by a learned potential and then loosely by DFT, which in a few left the potential's cell as it was.", "A label such as O1 counts that element's sites, in the structure's order.", "Our list of phases has no other structure of this formula, so none was compared.", "The gap in r²SCAN is typically 20 to 30% too narrow, by our tests."], "structure": {"cell": {"a": 8.318, "c": 7.731}, "sites": [["In", "4f", "1/3", "2/3", 0.0432], ["H", "6h", 0.0293, 0.1863, 0.25], ["P", "6h", 0.3483, 0.0404, 0.25], ["O", "6h", 0.1301, 0.5073, 0.25], ["O", "12i", 0.1508, 0.7292, 0.5844]], "relaxed_in": "r²SCAN", "before_relaxation": {"source": "a measured one from the Crystallography Open Database", "space_group": "P6_3/m", "cell": {"a": 8.252, "c": 7.693}, "sites": [["In", "4f", "1/3", "2/3", 0.0427], ["H", "6h", 0.0137, 0.1823, 0.25], ["P", "6h", 0.3465, 0.0409, 0.25], ["O", "6h", 0.1317, 0.5044, 0.25], ["O", "12i", 0.1513, 0.7301, 0.5846]]}}, "values": {"formation_energy_eV_per_atom": -1.795, "energy_above_hull_meV_per_atom": 0, "cohesive_energy_eV_per_atom": 4.59, "band_gap_eV": 5.45, "gap_is_direct": false, "least_direct_gap_eV": 5.51, "density_g_per_cm3": 3.37, "volume_Å3_per_atom": 13.63, "magnetic_order": "none", "dimensions_of_bonding": 3, "is_polar": false, "nearest_neighbours_Å": {"H–P": 1.4, "P–O": 1.51, "In–O": 2.08}, "neighbours": {"In": "6 O (3 at 2.08 and 3 at 2.22 Å) [InO₆ octahedron, angles 74 to 99°]", "H": "1 P at 1.40 Å", "P": "1 H at 1.40 Å and 3 O (2 at 1.51 and 1 at 1.55 Å)", "O1": "1 P at 1.55 Å and 2 In at 2.22 Å", "O2": "1 P at 1.51 Å and 1 In at 2.08 Å (P–O–In 142°)"}, "shortest_distances_of_other_pairs_Å": {"In–In": 3.2}, "lowest_mixture_of_other_formulas": [{"formula": "In(H2PO4)3", "space_group": "R3c", "share_of_atoms": 0.647, "formation_energy_eV_per_atom": -1.789, "structure_is_by_analogy": true}, {"formula": "InPO4", "space_group": "Cmcm", "share_of_atoms": 0.265, "formation_energy_eV_per_atom": -2.253, "structure_is_from": "the Materials Project"}, {"formula": "InP", "space_group": "F-43m", "share_of_atoms": 0.088, "formation_energy_eV_per_atom": -0.378, "structure_is_from": "the Materials Project"}], "energy_above_that_mixture_meV_per_atom": -8}, "measured": ["Measured at an unlisted temperature: a = 8.252 Å and c = 7.693 Å (Wang et al., CrystEngComm, 2013; COD 7214004). The relaxed volume is 2.1% larger. In the measured cell, the relaxed fractional coordinates put every atom but H within 0.04 Å of its measured place, and every H within 0.12 Å. A measured place of H is often rough, above all where it was found with X-rays, which hardly see H and put it too near the atom that it is bonded to.", "Measured: volume 13.34 Å³/atom (293 K, diffraction)."], "notes_on_the_results": {"notes": ["Through its 6 O, In shares a face with 1 In, and corners with 6 P. Through its 1 H and 3 O, P shares corners with 4 In.", "The formation energy is relative to tetragonal In, H₂ molecules, black P (measured enthalpies usually start from red P or else from white P, which lies higher) and O₂ molecules.", "The relaxed crystal is itself among the listed phases, and the Materials Project or the COD lists a sample in its space group.", "No moments survive from a start with parallel spins.", "The band gap is indirect, from M to Γ. The least direct gap lies at Γ."]}, "run_times": {"relaxation_and_ground_state": ["The learned potential PET-MAD, first guess at the structure, which DFT may not use (34 atoms): 19 s on 4 vCPUs (AMD EPYC).", "r²SCAN single point (34 atoms, 3×3×3 k-mesh, spin-polarised): 18 s on 4 vCPUs (AMD EPYC).", "r²SCAN single point (34 atoms, 5×5×5 k-mesh): 7 s on 16 vCPUs (AMD EPYC).", "r²SCAN relaxation (34 atoms, 3×3×3 k-mesh, 6 steps): 14 s on 16 vCPUs (AMD EPYC).", "r²SCAN single point with band energies, 2 runs (34 atoms, 3×3×3 k-mesh): 12 s (bands at 46 k-points) and 15 s (bands at 48 k-points) on 16 vCPUs (AMD EPYC).", "Together these used 15 vCPU-minutes."]}}